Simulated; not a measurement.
{"formula": "CaSnSe2F", "space_group": "P4/nmm", "property": "electric field gradients and quadrupole couplings", "method": {"name": "r²SCAN+rVV10", "program": "dft", "known_error": "In our tests on 74 crystals, 83 quadrupole couplings of various elements lay typically 10% from the measured ones, and within 25% four times in five, though small ones can be far off."}, "notes": ["The gradients are for atoms at rest. Vzz is the tensor's principal value of largest size. A coupling is the size of eQVzz/h, for the isotope's tabulated quadrupole moment Q (Stone, IAEA, INDC(NDS)-0833, 2021). A site's number counts its element's sites in the structure's order.", "Spin–orbit coupling is left out, which can move the gradients at and beside Sn. In our tests it moved some heavy elements' by next to nothing, and Bi's in Bi₂Se₃ by over half."], "caution": "Some of these results are doubtful; see the notes after them.", "structure": {"origin_choice": 2, "cell": {"a": 3.875, "c": 14.801}, "sites": [["Ca", "2c", 0.25, 0.25, 0.0891], ["Sn", "2c", 0.25, 0.25, 0.6499], ["Se", "2c", 0.25, 0.25, 0.3962], ["Se", "2c", 0.25, 0.25, 0.8206], ["F", "2a", 0.75, 0.25, 0]], "relaxed_in": "r²SCAN+rVV10", "starting_structure": "a calculated one from the Alexandria database"}, "values": {"sites": {"Ca": {"Vzz_1e21_V_per_m2": 1.27, "asymmetry": 0.0, "Vzz_axis": "along c", "isotope": "43Ca", "quadrupole_coupling_size_MHz": 1.26, "highest_NQR_line_MHz": 0.269}, "Sn": {"Vzz_1e21_V_per_m2": -13.6, "asymmetry": 0.0}, "Se1": {"Vzz_1e21_V_per_m2": -31.6, "asymmetry": 0.0}, "Se2": {"Vzz_1e21_V_per_m2": 28.5, "asymmetry": 0.0}, "F": {"Vzz_1e21_V_per_m2": 0.69, "asymmetry": 0.0}}}, "ground_state": {"method": "r²SCAN+rVV10", "program": "dft", "energy_above_hull_meV_per_atom": 37, "magnetic_order": "none"}, "notes_on_the_results": {"notes": ["At Sn, Se1, Se2 and F, a coarser mesh of k-points may change the gradient by up to a quarter, or by 0.04 × 10²¹ V/m² where it is small."]}, "run_times": {"this_property": ["r²SCAN+rVV10 single point with electric field gradients, 2 runs (10 atoms): 11 s (864 k-points) and 16 s (1,800 k-points) on 16 vCPUs (AMD EPYC)."]}}